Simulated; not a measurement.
{"formula": "SnB4S7", "space_group": "Pmn2_1", "property": "Pockels effect", "method": {"name": "r²SCAN perturbation theory for χ⁽²⁾, the Raman tensors, the Born charges and the vibrations at Γ, in a clamped cell at 0 K and at low optical frequency", "program": "The DFT code, with our own scripts for combining those by Veithen, Gonze and Ghosez's formula", "known_error": "In our tests on ten bulk crystals with gaps over 1.5 eV in r²SCAN, a main entry was typically 16% from the measured one and 0.6 to 1.3 times it, but three or four times off against films of AlN and GaN, and other entries were rougher."}, "notes": ["r is in Voigt's notation, with x, y and z along a, b and c. Symmetry gives the entries that aren't listed, and all change sign in the inverted crystal.", "Each largest value is over all polarisations of the light and directions of the field. The field's sense, which isn't given, is the one that makes r positive, and its parts' signs follow that.", "A field E changes the refractive index n by −n³rE/2.", "Where a cation has a lone pair, as Pb, Bi and Sn can, r²SCAN can greatly overstate the polar distortion, as it did in PbTiO₃ and Sn₂P₂S₆.", "The values leave out spin–orbit coupling.", "The remaining notes are on the crystal's structure and ground state.", "The gap in r²SCAN is typically 20 to 30% too narrow, by our tests."], "values": {"largest_r_pm_per_V": 3.99, "largest_n3r_pm_per_V": 67.6, "largest_n3r_over_the_permittivity_along_the_field_pm_per_V": 5.97, "of_the_largest_r": {"light_polarised": "along c", "field": "along c", "electrons_part_pm_per_V": 1.22, "ions_part_pm_per_V": 2.77, "clamped_permittivity_along_the_field": 11.3, "vibrations_that_give_most": [{"frequency_cm-1": 59, "part_pm_per_V": 1.59, "kinetic_energy": "86% on Sn and 11% on S"}, {"frequency_cm-1": 99, "part_pm_per_V": 0.97, "kinetic_energy": "67% on Sn and 27% on S"}]}, "r_pm_per_V": {"r33": 3.99, "r13": -0.67, "r23": -0.6, "r51": -0.29, "r42": 0.17}, "electrons_parts_pm_per_V": {"r33": 1.22, "r13": -0.85, "r23": -0.51, "r51": -0.97, "r42": -0.55}, "ions_parts_pm_per_V": {"r33": 2.77, "r13": 0.18, "r23": -0.09, "r51": 0.68, "r42": 0.71}, "refractive_indices_for_light_polarised": {"along a": 2.746, "along b": 2.662, "along c": 2.569}}, "structure": {"cell": {"a": 13.354, "b": 5.501, "c": 5.324}, "sites": [["Sn", "2a", 0, 0.1231, 0], ["B", "4b", 0.1255, 0.6624, 0.2742], ["B", "4b", 0.2485, 0.1706, 0.2949], ["S", "2a", 0, 0.8109, 0.3895], ["S", "4b", 0.1277, 0.3321, 0.3823], ["S", "4b", 0.128, 0.7092, 0.9178], ["S", "4b", 0.2388, 0.8371, 0.4182]], "relaxed_in": "r²SCAN", "starting_structure": "a calculated one from the Alexandria database"}, "ground_state": {"method": "r²SCAN", "program": "dft", "energy_above_hull_meV_per_atom": 16, "magnetic_order": "none"}, "notes_on_the_results": {"notes": ["The electrons' response keeps r²SCAN's own gap, which is about 2.6 eV on its k-mesh, though a mesh can miss the band edges. The cell is clamped, as above its acoustic resonances, so the part that a piezoelectric strain adds is left out.", "The product n³r is largest for about the same light and field as r.", "The ratio of n³r to the clamped permittivity along the field is largest for about the same light and field as r."]}, "run_times": {"this_property": ["r²SCAN DFPT Raman tensors and χ⁽²⁾ with their ground state (24 atoms, 40 k-points, 50-point k-mesh for the density and further k-points of its own for the field's response): 1.8 min on 16 vCPUs (AMD EPYC).", "r²SCAN DFPT Γ-point phonons, permittivity and Born charges with their ground state (24 atoms, 36 k-points, further k-points of its own for the field's response): 2.0 min on 16 vCPUs (Intel Xeon).", "Together these used 62 vCPU-minutes."]}}